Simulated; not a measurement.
{"formula": "C14H10N4O4", "space_group": "P-1", "property": "Bader charges", "method": {"name": "r²SCAN+rVV10, with Bader's analysis of the density", "program": "our DFT code", "known_error": "In our tests on over 100 crystals, our DFT code's and VASP's mean charges of an element differed by 0.01 e in the median, and by about 0.3 e at most, in perchlorates, where our DFT code's match a calculation with all the electrons."}, "notes": ["Sites are numbered by element in the order of the structure's list, and are given only where an element's atoms differ by 0.05 e or more.", "A Bader charge is not an oxidation state: in a salt it's usually smaller, and in an alloy it also counts how the atoms share the space.", "Our own script averages the atoms' charges, and gives any maximum of the density on a bond between two like atoms of a non-metal or metalloid to those atoms.", "The remaining notes are on the crystal's structure and ground state.", "In a crystal of molecules, the gap in r²SCAN+rVV10 was typically 35 to 45% narrower than by G₀W₀ in our tests."], "values": {"mean_charges_e": {"C": 0.55, "H": 0.24, "O": -1.23, "N": -1.3}, "charges_of_unlike_sites_e": {"C1": 0.55, "C2": 0.02, "C3": 0.07, "C4": 0.56, "C5": 0.0, "C6": 0.95, "C7": 1.73, "H1": 0.12, "H2": 0.16, "H3": 0.14, "H4": 0.13, "H5": 0.63}, "mean_basin_volumes_Å3": {"C": 9.2, "H": 4.8, "O": 17.0, "N": 18.0}}, "structure": {"cell": {"a": 3.592, "b": 7.503, "c": 12.216, "alpha": 78.19, "beta": 83.83, "gamma": 82.75}, "sites": [["C", "2i", 0.0244, 0.0262, 0.3231], ["C", "2i", 0.0247, 0.2529, 0.7866], ["C", "2i", 0.1179, 0.7079, 0.3184], ["C", "2i", 0.1336, 0.0711, 0.8318], ["C", "2i", 0.1419, 0.8495, 0.3753], ["C", "2i", 0.2497, 0.5243, 0.3666], ["C", "2i", 0.4566, 0.5987, 0.9671], ["H", "2i", 0.0412, 0.142, 0.3621], ["H", "2i", 0.055, 0.3592, 0.8318], ["H", "2i", 0.2475, 0.0322, 0.913], ["H", "2i", 0.2556, 0.8209, 0.4563], ["H", "2i", 0.2291, 0.7399, 0.8349], ["O", "2i", 0.3008, 0.6021, 0.8746], ["O", "2i", 0.4704, 0.269, 0.9994], ["N", "2i", 0.1088, 0.9354, 0.7782], ["N", "2i", 0.3655, 0.3765, 0.405]], "relaxed_in": "r²SCAN+rVV10", "starting_structure": "a measured one from the Crystallography Open Database"}, "ground_state": {"method": "r²SCAN+rVV10", "program": "our DFT code", "energy_above_hull_meV_per_atom": 279, "magnetic_order": "none"}, "notes_on_the_results": {"notes": ["The remaining notes are on the crystal's structure and ground state.", "Its volume ends 5% smaller than in the measured structure from which it began. The calculation leaves out thermal and zero-point expansion."]}, "run_times": {"this_property": ["Our DFT code, r²SCAN+rVV10 single point with Bader charges (32 atoms, 144 k-points): 13 s on 16 vCPUs (AMD EPYC)."]}}